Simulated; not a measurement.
{"formula": "Sc2CuAs", "space_group": "P2_1/m", "property": "Bader charges", "method": {"name": "r²SCAN, with Bader's analysis of the density", "program": "our DFT code", "known_error": "In our tests on over 100 crystals, our DFT code's and VASP's mean charges of an element differed by 0.01 e in the median, and by about 0.3 e at most, in perchlorates, where our DFT code's match a calculation with all the electrons."}, "notes": ["A Bader charge is not an oxidation state: in a salt it's usually smaller, and in an alloy it also counts how the atoms share the space.", "Our own script averages the atoms' charges, and gives any maximum of the density on a bond between two like atoms of a non-metal or metalloid to those atoms.", "Electrons between the atoms, as in an electride, count as an atom's unless the density has a maximum there."], "structure": {"cell": {"a": 5.341, "b": 3.776, "c": 7.656, "beta": 108.59}, "sites": [["Sc", "2e", 0.202, 0.25, 0.4258], ["Sc", "2e", 0.7178, 0.25, 0.9332], ["Cu", "2e", 0.1314, 0.25, 0.7908], ["As", "2e", 0.6277, 0.25, 0.292]], "relaxed_in": "r²SCAN", "starting_structure": "a calculated one from the Alexandria database"}, "values": {"mean_charges_e": {"Sc": 1.53, "Cu": -1.38, "As": -1.68}, "mean_basin_volumes_Å3": {"Sc": 11.9, "Cu": 22.6, "As": 26.7}}, "ground_state": {"method": "r²SCAN", "program": "our DFT code", "energy_above_hull_meV_per_atom": 90, "magnetic_order": "none"}, "run_times": {"this_property": ["Our DFT code, r²SCAN single point with Bader charges (8 atoms, 616 k-points): 17 s on 16 vCPUs (AMD EPYC)."]}}